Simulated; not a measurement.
{"formula": "AgCuIrF6", "space_group": "P4_2nm", "property": "plasma frequency and Fermi velocity", "method": {"name": "r²SCAN", "program": "The DFT code and BoltzTraP2 26.3.1", "known_error": "In our tests on 28 metals, its plasma frequencies missed the measured ones by 13% in the median and were mostly too high, most of all in the magnets Fe and FeSn, at 1.7 and 2.6 times the measured."}, "notes": ["BoltzTraP2 interpolated the bands from 224 irreducible k-points. The sums over the Fermi surface are at 300 K, without spin–orbit coupling. The plasma frequency is Drude's, unscreened. All electrons are taken to have one mean free path λ, which isn't calculated. Correlations that make electrons heavier are left out.", "These are the figures of the magnetic order that is given, and can change much with that order.", "The remaining notes are on the crystal's structure and ground state.", "Without a U, r²SCAN can turn an insulating oxide or halide with moments into a metal.", "r²SCAN can give a metal moments that are too large, or that the real one lacks, and can choose the wrong order."], "caution": "The crystal's structure or ground state is in some doubt; see the notes after the results.", "values": {"plasma_frequency_eV": 0.49, "rms_fermi_velocity_1e5_m_per_s": 0.59, "resistivity_times_mean_free_path_1e-16_ohm_m2": 132, "lowest_plasma_frequency_eV": 0.28, "highest_plasma_frequency_eV": 0.56, "resistivity_times_mean_free_path_along_best_axis_1e-16_ohm_m2": 100, "resistivity_times_mean_free_path_along_worst_axis_1e-16_ohm_m2": 366, "spin_polarisation_of_current_percent": -100}, "structure": {"cell": {"a": 4.901, "c": 10.076}, "sites": [["Ag", "2a", 0, 0, 0], ["Cu", "2a", 0, 0, 0.3268], ["Ir", "2a", 0, 0, 0.6703], ["F", "4c", 0.1741, 0.1741, 0.514], ["F", "4c", 0.2091, 0.2091, 0.8145], ["F", "4c", 0.2129, 0.2129, 0.1801]], "relaxed_in": "r²SCAN", "starting_structure": "a calculated one from the Alexandria database"}, "ground_state": {"method": "r²SCAN", "program": "dft", "energy_above_hull_meV_per_atom": 92, "magnetic_order": "ferromagnetic"}, "notes_on_the_results": {"notes": ["The plasma frequency is 0.56 eV in the ab plane and 0.28 along c, with a root mean square of 0.49.", "The resistivity times λ is 100 × 10⁻¹⁶ Ω m² in the ab plane and 366 along c, with a harmonic mean of 132.", "The mean plasma frequency is 0.00 eV for the majority spin and 0.49 eV for the minority spin, which add in squares. In these sums the two spins have 0.00 and 0.35 states per eV and atom. With one relaxation time, the current's spin polarisation is 100%, in favour of the minority spin.", "The remaining notes are on the crystal's structure and ground state.", "Spin–orbit coupling takes the ground state's density of states at the Fermi level from 0.40 to 0.62 per eV per atom. So large a change may come from a sharp peak, and is then unreliable."]}, "run_times": {"this_property": ["r²SCAN single point with band energies, 5 runs (18 atoms, 400 k-points, spin-polarised): from 40 s (bands at 40 k-points) to 1.8 min (bands at 320 k-points) on 16 vCPUs (AMD EPYC), summing to 6.1 min.", "BoltzTraP2, band interpolation and Boltzmann transport, 3 runs (18 atoms, 14 bands): from 4 s (40 irreducible k-points) to 6 s (224 irreducible k-points) on 4 vCPUs (AMD EPYC), summing to 15 s.", "Together these used 99 vCPU-minutes."]}}